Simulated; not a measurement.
{"formula": "Zr2In5", "space_group": "P4/mbm", "property": "plasma frequency and Fermi velocity", "method": {"name": "r²SCAN", "program": "The DFT code and BoltzTraP2 26.3.1", "known_error": "In our tests on 28 metals, its plasma frequencies missed the measured ones by 13% in the median and were mostly too high, most of all in the magnets Fe and FeSn, at 1.7 and 2.6 times the measured."}, "notes": ["BoltzTraP2 interpolated the bands from 450 irreducible k-points. The sums over the Fermi surface are at 300 K, without spin–orbit coupling. The plasma frequency is Drude's, unscreened. All electrons are taken to have one mean free path λ, which isn't calculated. Correlations that make electrons heavier are left out."], "structure": {"cell": {"a": 10.352, "c": 3.099}, "sites": [["Zr", "4g", 0.1804, 0.6804, 0], ["In", "2c", 0, 0.5, 0.5], ["In", "8j", 0.0612, 0.2086, 0.5]], "relaxed_in": "r²SCAN", "starting_structure": "a calculated one, made by putting other elements into a structure from the Materials Project or the Crystallography Open Database and relaxing it with the learned potential PET-OMat"}, "values": {"plasma_frequency_eV": 3.11, "rms_fermi_velocity_1e5_m_per_s": 4.14, "resistivity_times_mean_free_path_1e-16_ohm_m2": 22.6, "lowest_plasma_frequency_eV": 1.9, "highest_plasma_frequency_eV": 4.66, "resistivity_times_mean_free_path_along_best_axis_1e-16_ohm_m2": 10.3, "resistivity_times_mean_free_path_along_worst_axis_1e-16_ohm_m2": 55.8}, "ground_state": {"method": "r²SCAN", "program": "dft", "energy_above_hull_meV_per_atom": 0, "magnetic_order": "none"}, "notes_on_the_results": {"notes": ["The plasma frequency is 1.90 eV in the ab plane and 4.66 along c, with a root mean square of 3.11. On their own k-mesh, these sums have 0.51 states per eV and atom at the Fermi level.", "The resistivity times λ is 55.8 × 10⁻¹⁶ Ω m² in the ab plane and 10.3 along c, with a harmonic mean of 22.6."]}, "run_times": {"this_property": ["r²SCAN single point with band energies, 7 runs (14 atoms, 144 k-points): from 10 s (bands at 42 k-points) to 29 s (bands at 320 k-points) on 16 vCPUs (AMD EPYC), summing to 2.6 min.", "BoltzTraP2, band interpolation and Boltzmann transport, 4 runs (14 atoms, 8 bands): from 3 s (189 irreducible k-points) to 5 s (450 irreducible k-points) on 4 vCPUs (AMD EPYC), summing to 16 s.", "Together these used 43 vCPU-minutes."]}}